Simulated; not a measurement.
{"formula": "BaLaNiS3", "space_group": "Cmcm", "property": "electric field gradients and quadrupole couplings", "method": {"name": "r²SCAN+rVV10", "program": "our DFT code", "known_error": "In our tests on 74 crystals, none a known magnet or with a U, 83 quadrupole couplings lay typically 10% from the measured ones, but small ones can be far off, and in four salts with nearly degenerate d orbitals Fe's Mössbauer splittings were mostly 1.6 to 3 times too large."}, "notes": ["The gradients are for atoms at rest. Vzz is the tensor's principal value of largest size. A coupling is the size of eQVzz/h, for the isotope's tabulated quadrupole moment Q (Stone, IAEA, INDC(NDS)-0833, 2021). A site's number counts its element's sites in the structure's order.", "The gradient at Ni is less sure than the known error says. In our repeats of gradients over 0.3 × 10²¹ V/m² that passed our other checks, our DFT code's and VASP's sizes differed by over a quarter at 17 of 48 sites of Ni and 12 of 44 of Ir, against 4% of all others.", "The gradients are those of the magnetic state, whose order, uneven filling of the orbitals or slight distortion can give a site a gradient or an asymmetry that the structure's symmetry forbids. Where it makes a site's atoms differ, the largest is given. An NQR line leaves out the hyperfine field of that order, which would split it.", "The remaining notes are on the crystal's structure and ground state.", "r²SCAN's large moments can open a gap in a chalcogenide or pnictide of Fe, Co or Ni that is really a metal, as FeSe is, though a real gap may also be over twice as wide.", "r²SCAN+rVV10 can choose the wrong magnetic order, or give one to a crystal that really has none."], "structure": {"cell": {"a": 4.161, "b": 12.903, "c": 10.945}, "sites": [["Ba", "4c", 0, 0.2592, 0.25], ["La", "4a", 0, 0, 0], ["Ni", "4c", 0, 0.5358, 0.25], ["S", "4c", 0, 0.9452, 0.25], ["S", "8f", 0, 0.3611, 0.5766]], "relaxed_in": "r²SCAN+rVV10", "starting_structure": "a calculated one from the Alexandria database"}, "values": {"sites": {"Ba": {"Vzz_1e21_V_per_m2": 3.34, "asymmetry": 0.71, "isotope": "137Ba", "quadrupole_coupling_size_MHz": 19.0, "highest_NQR_line_MHz": 10.3}, "La": {"Vzz_1e21_V_per_m2": 7.68, "asymmetry": 0.21, "Vzz_axis": "at 59° to its shortest bond (to S)", "isotope": "139La", "quadrupole_coupling_size_MHz": 38.2, "highest_NQR_line_MHz": 8.16}, "Ni": {"Vzz_1e21_V_per_m2": -17.9, "asymmetry": 0.29, "isotope": "61Ni", "quadrupole_coupling_size_MHz": 70.2, "highest_NQR_line_MHz": 35.6}, "S1": {"Vzz_1e21_V_per_m2": -6.27, "asymmetry": 0.58, "isotope": "33S", "quadrupole_coupling_size_MHz": 10.5, "highest_NQR_line_MHz": 5.55}, "S2": {"Vzz_1e21_V_per_m2": 5.41, "asymmetry": 0.35, "isotope": "33S", "quadrupole_coupling_size_MHz": 9.08, "highest_NQR_line_MHz": 4.63}}}, "ground_state": {"method": "r²SCAN+rVV10", "program": "our DFT code", "energy_above_hull_meV_per_atom": 60, "magnetic_order": "antiferromagnetic"}, "run_times": {"this_property": ["Our DFT code, r²SCAN+rVV10 single point with electric field gradients (24 atoms, 90 k-points, spin-polarised): 91 s on 16 vCPUs (AMD EPYC)."]}}